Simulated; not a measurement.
{"formula": "Ag6HgF8", "space_group": "R-3", "property": "relaxed structure and formation energy", "method": {"name": "r²SCAN", "program": "dft", "known_error": "On oxides and halides in our tests, it missed measured formation enthalpies by 0.07 eV per atom and volumes by 1% on average. Its competing phases and elements may have used any of our builds. Put on one zero, their energies agreed within 0.13 meV per atom in nine of ten, but about one magnetic run in fifty ended in another state."}, "notes": ["The values with spin–orbit coupling rest on a further run, with no atom moved. All the others leave it out.", "The hull is built from a list of measured and predicted phases of these elements, in the same method. Most of those were relaxed by a learned potential and then loosely by DFT, which in a few left the potential's cell as it was.", "In our tests the cohesive energies of 22 transition metals missed by 0.4 eV per atom on average, and a compound carries its elements' errors in proportion.", "A label such as F1 counts that element's sites, in the structure's order.", "The formation energy is relative to fcc Ag, solid Hg and F₂ molecules.", "Our list of phases has no other structure of this formula, so none was compared.", "r²SCAN puts Cu's and Ag's filled d levels too high, so such a compound's gap is typically 1 to 2 eV too narrow, and can close."], "caution": "Some of these results are doubtful; see the notes after them.", "structure": {"cell": {"a": 9.844, "c": 7.867}, "sites": [["Ag", "18f", 0.015, 0.2332, 0.6511], ["Hg", "3a", 0, 0, 0], ["F", "6c", 0, 0, 0.3254], ["F", "18f", 0.0487, 0.2441, 0.1152]], "relaxed_in": "r²SCAN", "before_relaxation": {"source": "a calculated one from the Alexandria database", "space_group": "R-3", "cell": {"a": 9.758, "c": 8.817}, "sites": [["Ag", "18f", 0.0089, 0.2353, 0.6654], ["Hg", "3a", 0, 0, 0], ["F", "6c", 0, 0, 0.3386], ["F", "18f", 0.058, 0.2474, 0.1139]]}}, "values": {"formation_energy_eV_per_atom": -1.198, "energy_above_hull_meV_per_atom": 52, "cohesive_energy_eV_per_atom": 2.85, "band_gap_eV": 0.37, "gap_is_direct": false, "least_direct_gap_eV": 0.42, "density_g_per_cm3": 7.54, "volume_Å3_per_atom": 14.67, "magnetic_order": "none", "formation_energy_with_spin_orbit_eV_per_atom": -1.19, "band_gap_with_spin_orbit_eV": 0.31, "least_direct_gap_with_spin_orbit_eV": 0.31, "dimensions_of_bonding": 3, "is_polar": false, "nearest_neighbours_Å": {"Ag–F": 2.23, "Hg–F": 2.38}, "neighbours": {"Ag": "5 F at 2.23 to 2.68 Å and 5 Ag (1 at 3.14, 2 at 3.21 and 2 at 3.26 Å) [distorted AgF₅ square pyramid; 1 more F at 3.07 Å]", "Hg": "8 F (6 at 2.38 and 2 at 2.56 Å) [HgF₈ cube]", "F1": "3 Ag at 2.23 Å and 1 Hg at 2.56 Å", "F2": "4 Ag at 2.32 to 2.68 Å and 1 Hg at 2.38 Å"}, "shortest_distances_of_other_pairs_Å": {"Ag–Hg": 3.53}, "lowest_mixture_of_other_formulas": [{"formula": "AgF", "space_group": "P6_3/mmc", "share_of_atoms": 0.8, "formation_energy_eV_per_atom": -1.159, "structure_is_from": "our own calculations"}, {"formula": "HgF2", "space_group": "Fm-3m", "share_of_atoms": 0.2, "formation_energy_eV_per_atom": -1.614, "structure_is_from": "the Materials Project"}], "energy_above_that_mixture_meV_per_atom": 52}, "notes_on_the_results": {"notes": ["DFT reaches this structure both by itself and after a learned potential has taken the relaxation's first steps. No distortion of lower symmetry was looked for, except any that an order of spins or orbitals brings, so the crystal may be unstable against one.", "With a gap as narrow as this crystal's, r²SCAN can put the wrong valley lowest, as it does in Ge.", "Through its 5 F, Ag shares edges with 3 Ag and 2 Hg, and corners with 8 Ag (Ag–F–Ag 83 to 161°) and 1 Hg. Through its 8 F, Hg shares edges with 12 Ag, and corners with 6 Ag.", "The AgF in the mixture lies 20 meV per atom below a measured form, which is in space group Fm-3m (COD 9008598).", "No lower state came from starting with parallel or opposed spins.", "The band gap is indirect, from a point near k = (0.44, −0.14, 0.33) to Γ. The least direct gap lies at Γ. Here k is in the reciprocal axes of the conventional cell.", "Spin–orbit coupling changes the gap by at most a third, and on average narrows the direct gaps by under a third of the least one, so the bands are taken not to be inverted by it."]}, "run_times": {"relaxation_and_ground_state": ["The learned potential PET-MAD, first guess at the structure, which DFT may not use (15 atoms): 15 s on 4 vCPUs (Intel Xeon).", "r²SCAN single point, 8 runs (15 atoms): from 8 s (4×4×4 k-mesh) to 60 s (4×4×4 k-mesh, spin-polarised, light settings) on 4 vCPUs, summing to 2.7 min.", "r²SCAN relaxation, 4 runs (15 atoms): from 8 s (54 k-points, 3 steps) to 51 s (100 k-points, 9 steps) on 4 vCPUs, summing to 1.9 min.", "r²SCAN single point with band energies, 2 runs (15 atoms, 100 k-points): 16 s (bands at 18 k-points) and 26 s (bands at 109 k-points) on 4 vCPUs (Intel Xeon 6975P-C).", "r²SCAN+SOC single point with band energies, 2 runs (15 atoms, 4×4×4 k-mesh): 34 s (with a search for the band edges over many further k-points) and 2.3 min (bands at 11 k-points) on 4 vCPUs.", "Together these used 34 vCPU-minutes."]}}